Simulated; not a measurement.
{"formula": "CsCuPaS4", "space_group": "P2_1/m", "property": "band gap", "method": {"name": "HSE06, without phonons or spin–orbit coupling, but for the values that name the coupling", "program": "dft", "known_error": "In our tests HSE06 closed several narrow gaps, of up to 0.3 eV, and an optical one of 0.75 eV. A zero can also be false where the real crystal has a lower symmetry."}, "notes": ["The calculation keeps the crystal's symmetry, so it could miss a gap that needs orbitals or charges to order, or atoms to pair.", "The remaining notes are on the crystal's structure and ground state.", "Few compounds of Pa have been made, so a missing competing phase is likelier than usual."], "structure": {"cell": {"a": 6.576, "b": 5.71, "c": 9.439, "beta": 107.25}, "sites": [["Cs", "2e", 0.2269, 0.25, 0.0444], ["Cu", "2e", 0.7607, 0.25, 0.6618], ["Pa", "2e", 0.2653, 0.25, 0.5564], ["S", "2e", 0.5489, 0.25, 0.81], ["S", "2e", 0.5689, 0.25, 0.4198], ["S", "4f", 0.0174, 0.5182, 0.6886]], "relaxed_in": "r²SCAN+rVV10", "starting_structure": "a calculated one from the Alexandria database"}, "values": {"band_gap_eV": 0.0, "band_gap_with_spin_orbit_eV": 0.0}, "ground_state": {"method": "r²SCAN+rVV10", "program": "dft", "energy_above_hull_meV_per_atom": 24, "band_gap_eV": 0.0, "band_gap_with_spin_orbit_eV": 0.0, "magnetic_order": "none"}, "notes_on_the_results": {"notes": ["When HSE06 is made self-consistent with spin–orbit coupling, there is still no gap."]}, "run_times": {"this_property": ["HSE06 single point with band energies (14 atoms, 48 k-points, bands at 9 k-points): 7.2 min on 16 vCPUs (Intel Xeon).", "HSE06 single point (14 atoms, 48 k-points): 2.7 min on 16 vCPUs (Intel Xeon).", "r²SCAN+SOC single point with band energies (14 atoms, 80 k-points, with a search for the band edges over many further k-points): 20 s on 16 vCPUs (AMD EPYC).", "HSE06+SOC single point with band energies (14 atoms, 48 k-points, bands at 1 k-point): 25 min on 32 vCPUs (Intel Xeon).", "r²SCAN single point (14 atoms, 24 k-points): 13 s on 4 vCPUs (Intel Xeon).", "r²SCAN single point (14 atoms, 270 k-points): 21 s on 16 vCPUs (Intel Xeon).", "r²SCAN single point with band energies (14 atoms, 144 k-points, bands at 216 k-points): 24 s on 16 vCPUs (Intel Xeon).", "Together these used 16 vCPU-hours."]}}